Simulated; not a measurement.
{"step": "PF3* → PF2* + F*", "face": "tetragonal MoSi₂(112)", "about": "Part of a network of reactions for the thermal atomic layer deposition of MoSi2 on itself. The slab was cut from the crystal at rev-vdW-DF2's lattice (a = 3.215, c = 7.867 Å), and is 8.3 Å thick, with its lowest 57% of atoms held and Si outermost. In rev-vdW-DF2 it had the lowest surface energy of 19 endings of 9 low-index faces that aren't polar, each in its smallest cell, at chemical potentials midway between those of the film's equilibria with its two neighbouring solids. In rev-vdW-DF2's tests of this slab with Cl, CO and an adatom, a finer k-mesh than the energies' moved an energy of adsorption by up to 0.02 eV (1.8%), a wider cell (where the site was the same) by 0.03 eV (2.3%), and more held layers by 0.09 eV (7.4%), where the percentages are of those energies' mean size. Its outer atoms shift off their symmetric places, in patterns that lie within 0.02 eV a cell of one another. The film is taken to be this form of the crystal, though it may grow in another, or be amorphous.", "method": "Plane-wave PAW DFT in our DFT code. rev-vdW-DF2 made the structures and vibrations, from starts that learned potentials proposed, and r²SCAN+rVV10, optB88-vdW and RPBE are single points on those structures. optB88-vdW is close kin to rev-vdW-DF2, so their agreement shows little, and RPBE has no dispersion, so it binds large fragments too weakly. A star marks what is adsorbed. Each fragment is alone in its cell on a clean face, where a film that grows is crowded and rough. Energies are electronic, with no zero-point energy unless they say so. The slab is Mo24Si60, with its lowest 48 atoms held, in a cell of 1.24 nm² by 25 Å, with a dipole correction. Its k-mesh is 2×2 shifted for structures and 3×3 for energies, which are extrapolated from a Gaussian smearing of 0.2 eV. Each energy had a search for lower electronic states. rev-vdW-DF2's also tested for a magnet, and the other methods have spin only where it found one. Wavenumbers are with the slab held still, so by the reduced mass the stretch of a bond to one of its atoms is too low, by up to about half where that atom is much the lighter. Reactants and products are each at their lowest found, and apart, from runs that aren't among those timed here. Free molecules and solids were relaxed in rev-vdW-DF2 too, in cells and meshes of their own, and each method has one cutoff for them and the slab. Atoms count as bonded within 1.22 times the sum of their covalent radii plus 0.1 Å, and hollows of different stacking aren't told apart.", "search": "The learned potential PET-MAD began 18 scans and 40 guesses with the bonds half made, and refined the lowest, which it also tried at 24 other places. Another learned potential climbed from 32 copies of the lowest tops. DFT tried 3 of the lowest paths, and a lower one may exist. Moves between sites and conformers are taken to be faster than the step. One calculator jumped between all these structures, which is the likely cause of any warning on its trajectory's energy.", "known_errors": ["Against 15 barriers of small molecules on Ru, Rh, Ir and NiAl, derived from measurements (three are those of functionals that match molecular beams, one of them RPBE), the mean absolute error was 0.41 eV (46% of the mean size) in rev-vdW-DF2, 0.50 (55%) in r²SCAN+rVV10, 0.35 (39%) in optB88-vdW and 0.16 (18%) in RPBE. On average rev-vdW-DF2 put the 7 from the gas 0.56 eV (77%) too low, the 5 splittings on the surface 0.29 eV (31%) too low and the 3 recombinations 0.28 eV (22%) too high. In rev-vdW-DF2, 29 differences between them of over 0.2 eV (0.87 on average) were 58% off, and 86% had the right sign. So rev-vdW-DF2 missed our pass mark (0.2 eV and 25%, with differences under 50% off and 85% right in sign). RPBE met it. Trends between faces are barely tested. No measured case had a halogen, a precursor or a large ligand, or was on Mo or a silicide.", "A random 162 steps were searched again on PET-MAD alone, about three times as hard and from another seed. In rev-vdW-DF2 its top was over 0.1 eV lower (about 14% of a typical barrier) in 24, and that much higher in 11. Only 10 of the lower ones were converged saddles that lead to the products, and those were at most 0.5 eV lower.", "As a test of the program alone, VASP made r²SCAN+rVV10 single points on the same structures for 1099 steps of smaller fragments without spin. Its barriers differed from our DFT code's by a mean 0.004 eV (0.6% of their mean size), and by at most 0.03."], "outcome": "The top is a saddle that was converged on DFT's forces, with a negative curvature along its mode. DFT relaxations from its two sides gave the structures before and after it. Those could stop at 0.05 eV/Å, so either may be a shelf and no true minimum.", "top_above_the_reactants_eV": {"rev-vdW-DF2": 0.04, "r²SCAN+rVV10": 0.08, "optB88-vdW": 0.05, "RPBE": 0.04, "range": "0.04 eV, of values near zero (0.04 eV without RPBE)"}, "top_above_the_free_molecule_eV": {"rev-vdW-DF2": -0.35, "r²SCAN+rVV10": -0.52, "optB88-vdW": -0.33, "RPBE": 0.33, "range": "0.85 eV, 222% of their mean size (0.19 eV without RPBE)", "signs": "differ, but only by RPBE's"}, "reaction_energy_eV": {"rev-vdW-DF2": -1.21, "r²SCAN+rVV10": -1.17, "optB88-vdW": -1.32, "RPBE": -1.53, "range": "0.36 eV, 28% of their mean size (0.15 eV without RPBE)", "signs": "agree"}, "rates": {"about": "By transition-state theory, at kT/h over the highest in free energy of the top and the two sides, with no tunnelling, diffusion or count of equivalent paths. Where two fragments meet, a constant is per site, and is to be multiplied by both coverages. The adsorbate's atoms vibrate harmonically on a rigid slab, with imaginary modes and those under 50 cm⁻¹ raised to that, which understates the entropy of what is loosely bound.", "°C": [200, 300, 400], "forward": {"rev-vdW-DF2_zero_point_change_to_the_top_eV": -0.03, "rev-vdW-DF2_prefactor_over_the_top_at_300_°C_per_s": "2.3e+12", "log10_rate_constant_per_s": {"rev-vdW-DF2": [12.2, 12.2, 12.3], "r²SCAN+rVV10": [11.7, 11.9, 12.0], "optB88-vdW": [12.0, 12.1, 12.2], "RPBE": [12.2, 12.2, 12.3], "range": [0.5, 0.3, 0.3], "range_without_RPBE": [0.5, 0.3, 0.3]}}, "backward": {"rev-vdW-DF2_zero_point_change_to_the_top_eV": 0.02, "rev-vdW-DF2_prefactor_over_the_top_at_300_°C_per_s": "1.9e+11", "log10_rate_constant_per_s": {"rev-vdW-DF2": [-2.3, 0.1, 1.7], "r²SCAN+rVV10": [-2.3, 0.1, 1.7], "optB88-vdW": [-3.5, -1.0, 0.8], "RPBE": [-5.7, -2.7, -0.7], "range": [3.4, 2.8, 2.4], "range_without_RPBE": [1.2, 1.1, 0.9]}}, "from_the_gas": {"about": "Of an ideal gas that is trapped at every collision, and then either leaves or takes this step, on 15 sites a nm².", "collisions_per_site_and_s_at_10_Pa": [8600.0, 7800.0, 7200.0], "log10_chance_per_collision": {"rev-vdW-DF2": [-1.4, -1.9, -2.2], "r²SCAN+rVV10": [-0.2, -0.6, -1.0], "optB88-vdW": [-1.6, -2.1, -2.3], "RPBE": [-8.7, -7.9, -7.3], "range": [8.5, 7.3, 6.3], "range_without_RPBE": [1.4, 1.5, 1.3]}}}, "in_rev-vdW-DF2": {"apart": {"PF3*": "P to 1 Mo and 1 Si", "F*": "F to 1 Si", "PF2*": "P to 1 Si"}, "along_the_path": {"before": {"eV_against_the_top_on_the_structures_mesh": -0.05, "parting_P2–F3_Å": 1.61, "bonded": "P to 1 Mo and 1 Si"}, "top": {"eV_against_the_top_on_the_structures_mesh": 0.0, "parting_P2–F3_Å": 1.75, "bonded": "P to 1 Mo and 1 Si; F to 1 Si"}, "after": {"eV_against_the_top_on_the_structures_mesh": -1.25, "parting_P2–F3_Å": 3.08, "bonded": "P to 1 Mo and 1 Si; F to 1 Si"}}, "at_the_top": {"bonds_to_the_slab_Å": {"P2–Mo(s)": [2.41], "P2–Si(s)": [2.44], "F3–Si(s)": [2.29]}, "own_bonds_Å": {"F1–P2": 1.59, "P2–F3": 1.75, "P2–F4": 1.59}, "bader_charge_e": -0.49, "bader_charges_e": {"F1": -0.8, "P2": 1.89, "F3": -0.79, "F4": -0.8}, "work_function_eV": {"clean": 4.58, "with_it": 4.9}, "d_band_centre_of_the_bonded_atoms_when_clean_eV": -0.28, "largest_move_of_a_slab_atom_Å": 0.33, "wavenumbers_cm-1": "71i 62 107 136 184 209 300 353 425 482 782 813", "structure_Å": "F1 0.00 0.00 2.26; P2 -0.64 1.10 1.32; F3 0.52 2.25 1.94; F4 -1.75 1.73 2.27; Mo(s) -0.46 1.35 -1.07; Si(s) -2.13 -0.47 0.21; Si(s) 1.57 2.72 -0.04"}}, "notes": ["In RPBE the reactant lies above the free molecule at this structure, so that method's rates here mean little.", "No barrier was sought between the gas and its adsorbed state."], "run_times": ["a search for a fragment's poses with the learned potential PET-MAD (88 atoms): 507 s on 16 vCPUs (AMD EPYC).", "a search for a step's saddles with the learned potential PET-MAD (88 atoms): 2,477 s on 16 vCPUs (AMD EPYC).", "rev-vdW-DF2 search for a saddle and its ends in our DFT code, with the learned potential PET-MAD choosing the steps (88 atoms): 1,313 s on 16 vCPUs (Intel Xeon).", "rev-vdW-DF2 relaxation of a slab in our DFT code (84 atoms): 23 s on 16 vCPUs (AMD EPYC).", "rev-vdW-DF2 single point on a slab in our DFT code, with a search for lower electronic states, 3 runs (84 to 88 atoms): 16 to 253 s each on 16 vCPUs (AMD EPYC).", "r²SCAN+rVV10 single point on a slab in our DFT code, with a search for lower electronic states, 2 runs (84 to 88 atoms): 92 to 177 s each on 16 vCPUs (AMD EPYC).", "optB88-vdW single point on a slab in our DFT code, with a search for lower electronic states, 2 runs (84 to 88 atoms): 29 to 52 s each on 16 vCPUs (AMD EPYC).", "RPBE single point on a slab in our DFT code, with a search for lower electronic states, 2 runs (84 to 88 atoms): 38 to 41 s each on 16 vCPUs (AMD EPYC).", "searches for saddles and their ends with a learned potential, and not DFT (88 atoms): 22 s on one shared H100.", "rev-vdW-DF2 force constants of an adsorbate by finite differences in our DFT code (88 atoms): 393 s on 16 vCPUs (AMD EPYC)."]}